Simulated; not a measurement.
{"step": "AlH(CH3)2* → Al(CH3)2* + H*", "covered_by": "F*, 10 in the cell, or 9.8 a nm²", "face": "IrAl(110)", "about": "Part of a network of reactions for the thermal atomic layer deposition of IrAl on itself. The slab was cut from the crystal at rev-vdW-DF2's lattice (a = 3.006 Å), and is 6.5 Å thick, with its lowest 50% of atoms held and Al and Ir outermost. In rev-vdW-DF2 it had the lowest surface energy, by only 1 to 3%, of 8 endings of 5 low-index faces that aren't polar, each in its smallest cell, at chemical potentials midway between those of the film's equilibria with its two neighbouring solids. In rev-vdW-DF2's tests of this slab with Cl, CO and an adatom, a finer k-mesh than the energies' moved an energy of adsorption by up to 0.04 eV (2.2%), a wider cell (where the site was the same) by 0.02 eV (1.0%), and more held layers by 0.08 eV (4.1%), where the percentages are of those energies' mean size.", "method": "Plane-wave PAW DFT in our DFT code. rev-vdW-DF2 made the structures and vibrations, from starts that learned potentials proposed, and r²SCAN+rVV10, optB88-vdW and RPBE are single points on those structures. optB88-vdW is close kin to rev-vdW-DF2, so their agreement shows little. RPBE has no dispersion, so it binds large fragments too weakly, to the slab and to each other. A star marks what is adsorbed. Energies are electronic, with no zero-point energy unless they say so. PET-MAD ran with D3 dispersion. The slab is Al32Ir32, with its lowest 32 atoms held, in a cell of 1.02 nm² by 25 Å, with a dipole correction. Its k-mesh is 2×2 shifted for structures and 3×3 for energies, which are extrapolated from a Gaussian smearing of 0.2 eV. Each energy had a search for lower electronic states. rev-vdW-DF2's also tested for a magnet, and the other methods have spin only where it found one. In a bond or a structure the slab's atoms are marked (s) and the layer's (l), and z is from the slab's highest atom under the layer alone. Atoms count as bonded within 1.22 times the sum of their covalent radii plus 0.1 Å, and hollows of different stacking aren't told apart. Wavenumbers are with the slab held still, so by the reduced mass the stretch of a bond to one of its atoms is too low, by up to about half where that atom is much the lighter. The layer is held still too, so the stretch of a heavy atom's bond to one of its light atoms can be several times too low. The layer's copies are spectators, and whatever the equation names is added to them. Every structure has that same count, which stay whole on the slab but are arranged anew, and its energy is taken against the layer alone, as its own search arranged it, which needn't be the lowest way. What is added can squeeze the spectators into the rest of a small cell, which can cost more than on a wide face at this coverage. Only a metal atom that is added, bare or in a complex, may bond to spectators, and not if one of its ligands is their like. Any other bond to one counts as another species, and so as another step. Whether such a layer would form, or last at a process's temperature, isn't tested here. Each reactant and product is at its lowest found, in a cell of its own with the whole layer. But AlH(CH3)2* was sought by landing the free molecule, so a lower form may lie behind a barrier. A path may pass through such a form, and the values still count from the given one.", "the_layer_alone_in_rev-vdW-DF2": {"copies_by_their_bonds": {"F to 1 Al": 4, "F to 2 Al and 1 Ir": 2, "F to 1 Al and 1 Ir": 2, "F to 2 Al": 2}, "it_rebuilds_the_face": "It moves atoms of the slab by up to about 1.5 Å."}, "search": "The learned potential PET-MAD began 18 scans and 40 guesses with the bonds half made, tried tops in 80 further arrangements of the spectators, and refined the lowest. A further search put DFT's top on the clean face among the spectators. DFT tried only the lowest few paths, and a lower one may exist. Moves between sites, of the spectators too, are taken to be faster than the step.", "known_errors": ["Against 15 barriers of small molecules on Ru, Rh, Ir and NiAl, derived from measurements (three are those of functionals that match molecular beams, one of them RPBE), the mean absolute error was 0.41 eV (46% of the mean size) in rev-vdW-DF2, 0.50 (55%) in r²SCAN+rVV10, 0.35 (39%) in optB88-vdW and 0.16 (18%) in RPBE. On average rev-vdW-DF2 put the 7 from the gas 0.56 eV (77%) too low, the 5 splittings on the surface 0.29 eV (31%) too low and the 3 recombinations 0.28 eV (22%) too high. In rev-vdW-DF2, 29 differences between them of over 0.2 eV (0.87 on average) were 58% off, and 86% had the right sign. So rev-vdW-DF2 missed our pass mark (0.2 eV and 25%, with differences under 50% off and 85% right in sign). RPBE met it. Trends between faces are barely tested. No measured case had a halogen, a precursor or a large ligand, or was on Mo or a silicide.", "In all 26 whole reactions that were checked against tabulated enthalpies (of metal halides, carbonyls and RuO₄), all four methods put the way from the gaseous precursor to the film too far uphill, by a mean 1.6 to 1.9 eV a molecule (47% to 57% of the mean size). Their spread doesn't show this error, and how it's shared among the steps is unknown.", "That check is of clean faces. Among spectators only two values were checked, water's binding among O on Ru and CO's barrier to burning among O on Rh (with 0.44 of a layer, against the measured 0.5), and the mean absolute error was 0.18 eV (20% of the mean size) in rev-vdW-DF2, 0.33 (37%) in r²SCAN+rVV10, 0.18 (21%) in optB88-vdW and 0.27 (30%) in RPBE. These are too few for a pass.", "A lower arrangement may exist. A fragment that is no step's reactant has seldom had such a start.", "Of 161 random states and tops on covered faces, a search twice as long from another seed found one lower by over 0.1 eV for 29 (18%), by 1.12 eV at most, and only a higher one for 25. It found one for 1 of the 2 that had none.", "In 14 random cases with no spin in the narrower cells, VASP's r²SCAN+rVV10 gave the saddles' heights over their two ends within 0.008 eV of this program's on average (1.0% of their mean size), and 0.04 eV at worst."], "outcome": "The top is a saddle that was converged on DFT's forces, with a negative curvature along its mode. DFT relaxations from its two sides gave the structures before and after it. Those could stop at 0.05 eV/Å, so either may be a shelf and no true minimum.", "top_above_the_reactants_eV": {"covered": {"rev-vdW-DF2": 0.31, "r²SCAN+rVV10": 0.37, "optB88-vdW": 0.35, "RPBE": 0.32, "range": "0.06 eV, 18% of their mean size (0.06 eV without RPBE)"}}, "top_above_the_free_molecule_eV": {"covered": {"rev-vdW-DF2": -3.77, "r²SCAN+rVV10": -4.32, "optB88-vdW": -3.59, "RPBE": -2.73, "range": "1.59 eV, 44% of their mean size (0.73 eV without RPBE)", "signs": "agree"}, "clean": {"rev-vdW-DF2": -2.55, "r²SCAN+rVV10": -2.89, "optB88-vdW": -2.45, "RPBE": -1.82}}, "top_above_the_products_eV": {"covered": {"rev-vdW-DF2": 0.31, "r²SCAN+rVV10": 0.23, "optB88-vdW": 0.48, "RPBE": 0.7, "range": "0.47 eV, 109% of their mean size (0.25 eV without RPBE)"}, "clean": {"rev-vdW-DF2": 0.34, "r²SCAN+rVV10": 0.45, "optB88-vdW": 0.27, "RPBE": 0.25}}, "reaction_energy_eV": {"covered": {"rev-vdW-DF2": 0.0, "r²SCAN+rVV10": 0.13, "optB88-vdW": -0.13, "RPBE": -0.39, "range": "0.52 eV, 320% of their mean size (0.26 eV without RPBE)", "signs": "differ"}}, "rise_of_the_top_from_the_clean_face_eV": {"rev-vdW-DF2": -1.22, "r²SCAN+rVV10": -1.44, "optB88-vdW": -1.14, "RPBE": -0.91, "range": "0.53 eV, 45% of their mean size (0.30 eV without RPBE)", "signs": "agree"}, "entrance": "PET-MAD pressed the molecule through the layer onto the slab and lifted it off in several ways, and DFT relaxed only the highest point of the lowest one or two, with the height of its centre held and springs that keep its bonds from stretching far, which can raise it. A point whose layer then moved by over 0.8 Å is passed over, so the easiest way in may be lower. It lay 3.6 Å from the slab, and at -0.83 eV against the free molecule in rev-vdW-DF2. So no clear barrier over the gas was seen, but the potential may hide one further in.", "rates": {"about": "By transition-state theory, at kT/h over the highest in free energy of the top and the two sides, with no tunnelling, diffusion or count of equivalent paths. Where two fragments meet, a constant is per site, and is to be multiplied by both coverages. The adsorbate's atoms vibrate harmonically on a rigid slab, with imaginary modes and those under 50 cm⁻¹ raised to that, which understates the entropy of what is loosely bound. They leave out the layer's own vibrations and the entropy of its arrangements.", "°C": [200, 300, 400], "forward": {"rev-vdW-DF2_zero_point_change_to_the_top_eV": -0.07, "rev-vdW-DF2_prefactor_over_the_top_at_300_°C_per_s": "6.1e+12", "log10_rate_constant_per_s": {"rev-vdW-DF2": [10.2, 10.7, 11.0], "r²SCAN+rVV10": [9.6, 10.2, 10.6], "optB88-vdW": [9.8, 10.4, 10.8], "RPBE": [10.1, 10.7, 11.0], "range": [0.6, 0.5, 0.4], "range_without_RPBE": [0.6, 0.5, 0.4]}}, "backward": {"rev-vdW-DF2_zero_point_change_to_the_top_eV": -0.02, "rev-vdW-DF2_prefactor_over_the_top_at_300_°C_per_s": "4.6e+11", "log10_rate_constant_per_s": {"rev-vdW-DF2": [8.5, 9.1, 9.5], "r²SCAN+rVV10": [9.4, 9.8, 10.0], "optB88-vdW": [6.7, 7.6, 8.2], "RPBE": [4.4, 5.7, 6.5], "range": [5.0, 4.1, 3.5], "range_without_RPBE": [2.7, 2.2, 1.8]}}, "from_the_gas": {"about": "Of an ideal gas that is trapped at every collision, and then either leaves or takes this step, on 15 sites a nm². It assumes a free way to where the path begins, which may be a ready hole in the layer, so the real chance may be orders of magnitude lower.", "collisions_per_site_and_s_at_10_Pa": [11000.0, 9600.0, 8900.0], "log10_chance_per_collision_if_the_way_in_is_free": {"rev-vdW-DF2": [0.0, 0.0, 0.0], "r²SCAN+rVV10": [0.0, 0.0, 0.0], "optB88-vdW": [0.0, 0.0, 0.0], "RPBE": [0.0, 0.0, 0.0], "range": [0.0, 0.0, 0.0], "range_without_RPBE": [0.0, 0.0, 0.0]}}}, "in_rev-vdW-DF2": {"apart": {"AlH(CH3)2*": "Al to 2 Al and 2 Ir; C to 1 Ir; H to 1 Ir; Al to a spectator's F (×2)", "Al(CH3)2*": "no bond to the slab; Al to a spectator's F (×2)", "H*": "H to 1 Ir"}, "along_the_path": {"before": {"eV_against_the_top_on_the_structures_mesh": -0.33, "parting_Al1–H10_Å": 2.0, "bonded": "Al to 2 Al and 2 Ir; C to 1 Ir; H to 1 Ir; Al to a spectator's F (×2)"}, "top": {"eV_against_the_top_on_the_structures_mesh": 0.0, "parting_Al1–H10_Å": 2.85, "bonded": "Al to 2 Al and 2 Ir; C to 1 Ir; H to 1 Ir; Al to a spectator's F (×2)"}, "after": {"eV_against_the_top_on_the_structures_mesh": 0.0, "parting_Al1–H10_Å": 2.96, "bonded": "Al to 2 Al and 2 Ir; C to 1 Ir; H to 2 Ir; Al to a spectator's F (×2)"}}, "at_the_top": {"bonds_to_the_slab_Å": {"Al1–Ir(s)": [2.62, 2.93], "Al1–Al(s)": [2.85, 2.9], "C6–Ir(s)": [2.25], "H10–Ir(s)": [1.75]}, "own_bonds_Å": {"Al1–C2": 1.94, "Al1–C6": 2.36}, "bader_charge_e": 1.2, "bader_charges_e": {"Al1": 2.32, "C2": -0.7, "C6": -0.43}, "work_function_eV": {"the_layer_alone": 6.72, "with_it": 6.26}, "wavenumbers_cm-1": "45 77 146 148 188 204 223 261 295 304 386 569 645 655 704 715 794 1182 1233 1398 1400 1407 1414 1453 2922 2940 2968 3012 3026 3036", "to_the_nearest_spectators_Å": ["Al1–F(l) 1.91", "Al1–F(l) 1.96", "H9–F(l) 2.28"], "structure_Å": "Al1 0.00 0.00 0.81; C2 0.34 0.73 2.58; H3 0.10 -0.01 3.36; H4 -0.25 1.63 2.76; H5 1.41 0.98 2.69; C6 -1.37 -1.92 0.80; H7 -1.90 -2.87 0.95; H8 -0.48 -2.11 1.43; H9 -2.03 -1.17 1.25; H10 1.39 2.17 -0.41; Al(s) 1.66 -1.51 -0.95; Al(s) -1.79 0.84 -1.31; Ir(s) 0.86 0.91 -1.49; Ir(s) -0.93 -1.70 -1.39; F(l) -1.69 0.84 0.48; F(l) 1.50 -1.26 0.83; F(l) -3.86 -0.53 0.05"}}, "notes": ["Al(CH3)2* is bound differently on the clean face (Al to 2 Al and 2 Ir; C to 1 Ir), so the two faces' values are of unlike states.", "On the clean face, the Al–H distance is already 2.11 Å in the minimum before the saddle, which is past what counts as a bond. "], "doubts": ["Some of these results are doubtful; see the notes after them."], "notes_on_the_results": {"doubts": ["AlH(CH3)2*, with the layer, moves an atom of the slab by about 1.69 Å, so it doesn't simply lie on the face as that was cut.", "In rev-vdW-DF2 1 of 5 starts of AlH(CH3)2* didn't stay as they were. The lowest of those became Al(CH3)2* + H*, 0.86 eV above the given state, which may be short-lived.", "On PET-MAD 22 of 112 starts of AlH(CH3)2* broke up, so it may split where it reaches the slab, as most of those starts put it in a ready hole in the layer. Its state is only the lowest that stayed whole.", "Al(CH3)2*, with the layer, moves an atom of the slab by about 1.46 Å, so it doesn't simply lie on the face as that was cut.", "In rev-vdW-DF2 4 of 5 starts of Al(CH3)2* didn't stay as they were. The lowest of those became Al(CH3)* + CH3*, 0.93 eV below the given state, which may be short-lived.", "H*, with the layer, moves an atom of the slab by about 1.77 Å, so it doesn't simply lie on the face as that was cut.", "On a rigid slab the saddle has no imaginary mode, so its lowest one is left out of the rates.", "The top, with the layer, moves an atom of the slab by about 1.81 Å, so it doesn't simply lie on the face as that was cut."]}, "run_times": ["a search for a fragment's layers with the learned potential PET-MAD (84 atoms): 1,885 s on 16 vCPUs (AMD EPYC).", "anneals by molecular dynamics, and relaxations with a learned potential, and not DFT (74 atoms): 93 s on one shared H100.", "relaxations with a learned potential, and not DFT (74 atoms): 2 s on one shared H100.", "rev-vdW-DF2 relaxation of a slab in our DFT code, 5 runs (74 atoms): 43 to 177 s each on 16 vCPUs (AMD EPYC, Intel Xeon).", "rev-vdW-DF2 single point on a slab in our DFT code, with a search for lower electronic states, 4 runs (74 to 84 atoms): 24 to 623 s each on 16 vCPUs (AMD EPYC, Intel Xeon).", "a search for a fragment's poses with the learned potential PET-MAD (74 atoms): 542 s on 16 vCPUs (AMD EPYC).", "a search for a step's saddles with the learned potential PET-MAD, 3 runs (74 to 84 atoms): 536 to 1,089 s each on 16 vCPUs (AMD EPYC, Intel Xeon).", "a search for a fragment's poses among spectators with the learned potential PET-MAD (84 atoms): 1,240 s on 16 vCPUs (AMD EPYC).", "rev-vdW-DF2 search for a saddle and its ends in our DFT code, with the learned potential PET-MAD choosing the steps (84 atoms): 907 s on 16 vCPUs (AMD EPYC).", "r²SCAN+rVV10 single point on a slab in our DFT code, with a search for lower electronic states, 2 runs (74 to 84 atoms): 118 to 364 s each on 16 vCPUs (AMD EPYC, Intel Xeon).", "optB88-vdW single point on a slab in our DFT code, with a search for lower electronic states, 2 runs (74 to 84 atoms): 34 to 109 s each on 16 vCPUs (AMD EPYC, Intel Xeon).", "RPBE single point on a slab in our DFT code, with a search for lower electronic states, 2 runs (74 to 84 atoms): 73 to 125 s each on 16 vCPUs (Intel Xeon).", "rev-vdW-DF2 force constants of an adsorbate by finite differences in our DFT code, 2 runs (84 atoms): 312 to 705 s each on 16 vCPUs (AMD EPYC, Intel Xeon)."]}